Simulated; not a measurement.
{"formula": "YVF6", "space_group": "Fm-3m", "property": "band gap and magnetic moments under pressure", "method": {"name": "r²SCAN+U (U = 1 eV on V), from cells of slightly less and more volume with the shape and atoms relaxed, at 0 K", "program": "dft", "known_error": "In our tests of r²SCAN on nine mostly stiff crystals without moments, the gap's dE/d ln V was on average 1.0 eV from the measured one and its dE/dP 7 meV per GPa, though a soft crystal's error per GPa can be many times that, and those tests say nothing of a magnet's slopes."}, "notes": ["The remaining notes are on the crystal's structure and ground state.", "In our tests on five chlorides and bromides, the gap in r²SCAN with a U was up to 1.5 eV too narrow. We have tested no fluoride, whose gap may be several eV too narrow.", "r²SCAN+U can choose the wrong magnetic order, or give one to a crystal that really has none."], "caution": "Some of these results are doubtful; see the notes after them.", "structure": {"cell": {"a": 8.222}, "sites": [["Y", "4a", 0, 0, 0], ["V", "4b", 0.5, 0.5, 0.5], ["F", "24e", 0.2641, 0, 0]], "relaxed_in": "r²SCAN+U (U = 1 eV on V)", "starting_structure": "a calculated one from the Open Quantum Materials Database"}, "values": {"gap_slope_with_pressure_meV_per_GPa": -12.8, "gap_slope_with_log_volume_eV": 1.19, "least_direct_gap_slope_with_log_volume_eV": 0.66, "log_moment_slope_with_log_volume": 0.04, "hydrostatic_bulk_modulus_GPa": 93.0}, "ground_state": {"method": "r²SCAN+U", "program": "dft", "energy_above_hull_meV_per_atom": 53, "band_gap_eV": 1.71, "magnetic_order": "ferromagnetic", "kind_of_order_is_decided_in_this_method": false}, "notes_on_the_results": {"notes": ["With 2% less and more volume (steps of 0.02 in ln V), and the shape and atoms relaxed, in the same magnetic order, the pressure changes by +1.94 and −1.78 GPa, which is a bulk modulus of 93.0 GPa.", "The r²SCAN+U gap changes by −24 meV when squeezed and by +23 meV when stretched, so dE/d ln V is 1.19 eV and dE/dP is −12.8 meV per GPa.", "The least direct gap changes by −14 meV when squeezed and by +13 meV when stretched, so its dE/d ln V is 0.66 eV and its dE/dP is −7.1 meV per GPa.", "The integral of the spin density's size, which is 0.26 μB per atom, changes by −0.08% when squeezed and by +0.08% when stretched, so d ln m/d ln V is 0.04. The net moment doesn't change.", "A slope of under 1 eV in the volume is within the method's error, so even its sign is unsure.", "The remaining notes are on the crystal's structure and ground state.", "The magnetic order is undecided, since the lowest states are too close to rank with confidence.", "The gap depends on the order: in r²SCAN+U and on the same k-points, another state, with opposed spins and no net moment, has a gap that is 0.12 eV wider."]}, "run_times": {"this_property": ["r²SCAN+U relaxation in a fixed cell, 5 runs (8 atoms, 7×7×7 k-mesh, spin-polarised): from 8 s (1 step) to 11 s (3 steps) on 16 vCPUs (AMD EPYC), summing to 49 s.", "r²SCAN+U single point with band energies, 3 runs (8 atoms, 7×7×7 k-mesh, bands at 36 k-points, spin-polarised): 14 to 18 s each on 4 vCPUs (AMD EPYC), summing to 47 s.", "Together these used 16 vCPU-minutes."]}}